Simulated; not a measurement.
{"formula": "V2MnCoIr2Al2", "space_group": "P-4m2", "property": "optical response and colour of a metal", "method": {"name": "r²SCAN", "program": "dft", "known_error": "In our tests on 21 metals, its reflectance near 633 nm missed the measured one by 4 percentage points in the median, but by 19 to 28 in copper, TiN and AuAl₂, and in an earlier test by 38 in VN."}, "notes": ["The spectrum is that of independent particles, without local fields or spin–orbit coupling. The free electrons' damping isn't calculated, but taken as 0.1 eV. The transitions between bands are smeared by 0.1 eV, and their lifetimes, which would smooth peaks and dips, are left out.", "A reflectance is a flat surface's at normal incidence, and the colour is that of its mirror reflection in daylight. They and ε are means over polarisations. The film is free-standing and has that mean ε, and the sunlight is AM1.5G. The sphere is far smaller than the wavelength, and a value for a range is a mean over photon energy. The dip is the lowest clear local minimum from 390 to 750 nm, and its place is only rough.", "These are the figures of the magnetic order that is given, and can change much with that order. The plasma energy and colour can be far off if the moments are false.", "The lowest plasmon is taken as the first energy at which ε₁ rises through zero with an ε₂ under 2, or under 5 if that zero is sharp. The strongest peak of energy loss can lie far higher. Over 8 eV ε₁ often grazes zero, so the plasmon can be many eV wide, and another zero could have counted. Its energy hasn't been tested against measurement.", "The remaining notes are on the crystal's structure and ground state.", "r²SCAN puts the magnetic metals Cr, Fe and Co too low in energy beside many of their compounds, so one that has been made can seem unstable, most of all where that element is among its competing phases.", "r²SCAN can give a metal moments that are too large, or that the real one lacks, and can choose the wrong order."], "caution": "The crystal's structure or ground state is in some doubt; see the notes after the results.", "structure": {"cell": {"a": 4.208, "c": 5.967}, "sites": [["V", "2g", 0, 0.5, 0.2454], ["Mn", "1a", 0, 0, 0], ["Co", "1c", 0.5, 0.5, 0.5], ["Ir", "1b", 0.5, 0.5, 0], ["Ir", "1d", 0, 0, 0.5], ["Al", "2g", 0, 0.5, 0.739]], "relaxed_in": "r²SCAN", "starting_structure": "a calculated one from the Open Quantum Materials Database"}, "values": {"unscreened_plasma_energy_of_free_electrons_eV": 3.28, "least_unscreened_plasma_energy_over_polarisations_eV": 3.11, "polarisation_of_plasmon_and_onset": "none, as they are those of the mean ε", "lowest_plasmon_eV": 20.0, "interband_onset_eV": null, "reflectance_percent": {"450 nm": 53, "550 nm": 48, "633 nm": 47, "650 nm": 48}, "permittivity_at_633_nm": {"ε1": 8.4, "ε2": 18}, "dip_in_reflectance": {"wavelength_nm": 580, "reflectance_percent": 46}, "interband_ε2": {"0.5 eV": 71, "0.75 eV": 42, "1 eV": 23, "1.25 eV": 21, "1.5 eV": 18, "2 eV": 18, "3 eV": 23, "5 eV": 10}, "colour_CIELAB": {"L*": 75, "a*": 1, "b*": -6, "C*": 6}, "sunlight_absorbed_by_an_opaque_piece_percent": 47, "daylight_through_a_10_nm_film_percent": 22, "width_of_hyperbolic_range_eV": 0.0, "absorption_of_a_small_sphere_in_water_um2_per_um3": {"400 to 700 nm": 9.4, "700 to 1350 nm": 5.7}, "mean_interband_ε2_from_800_to_2500_nm": 32}, "ground_state": {"method": "r²SCAN", "program": "dft", "energy_above_hull_meV_per_atom": 44, "magnetic_order": "ferrimagnetic", "kind_of_order_is_decided_in_this_method": false}, "notes_on_the_results": {"notes": ["The free electrons' plasma energy is 3.28 eV (3.4 across c and 3.1 along c). The mean ε₁ first rises through zero at 1.08 eV, but with an ε₂ of 23 that is too damped to count as a plasmon. The lowest zero that is sharp, or has little loss, is the plasmon at 20.00 eV.", "Up to 8 eV, the mean ε₂ of the transitions between bands has a local peak of 25 at 2.8 eV. It is already over 1 at 0.3 eV, the lowest energy that is looked at, so no onset is given. A clear window, in which it stays under 1 just above the plasmon, is looked for only where the plasmon lies under 5 eV.", "The absorption of a small sphere of it in water has no strong, clear peak between 0.5 and 5 eV, but rises to 50 μm² per μm³ by 5 eV. The sphere's plasmon needs ε₁ near −3.5 and a small ε₂.", "From 2.97 eV to 3.11 eV, ε₁ is negative for one polarisation and positive for another, and that is the widest of several such stretches. But to count as hyperbolic it has to be larger in size than ε₂ in both, and no such range is 0.05 eV wide. Within that stretch it comes nearest at 3.02 eV, where ε is −0.93 + 22i across c and 0.88 + 23i along c.", "The remaining notes are on the crystal's structure and ground state.", "The magnetic order is undecided, since the lowest states are too close to rank with confidence."]}, "run_times": {"this_property": ["r²SCAN single point with independent-particle optics (8 atoms, 810 k-points, 405-point k-mesh for the optics, 116 bands, k·p interpolation between the k-points, spin-polarised): 2.5 min on 4 vCPUs (AMD EPYC)."]}}